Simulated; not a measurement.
{"formula": "Na3CrH6", "space_group": "R-3", "property": "relaxed structure and formation energy", "method": {"name": "r²SCAN", "program": "dft", "known_error": "On compounds other than oxides and halides in our tests, it missed measured formation enthalpies by 0.06 eV per atom and volumes by 1.6% on average. Its competing phases and elements may have used any of our builds. Put on one zero, their energies agreed within 0.13 meV per atom in nine of ten, but about one magnetic run in fifty ended in another state."}, "notes": ["The hull is built from a list of measured and predicted phases of these elements, in the same method. Most of those were relaxed by a learned potential and then loosely by DFT, which in a few left the potential's cell as it was.", "In our tests the cohesive energies of 22 transition metals missed by 0.4 eV per atom on average, and a compound carries its elements' errors in proportion.", "The formation energy leaves out zero-point energy, which matters with so much hydrogen.", "A label such as Na1 counts that element's sites, in the structure's order.", "The formation energy is relative to bcc Na, antiferromagnetic bcc Cr and H₂ molecules.", "r²SCAN can choose the wrong magnetic order, or give one to a crystal that really has none."], "caution": "Some of these results are doubtful; see the notes after them.", "structure": {"cell": {"a": 5.437, "c": 13.126}, "sites": [["Na", "3a", 0, 0, 0], ["Na", "6c", 0, 0, 0.2545], ["Cr", "3b", 0, 0, 0.5], ["H", "18f", 0.0473, 0.4485, 0.242]], "relaxed_in": "r²SCAN", "before_relaxation": {"source": "a calculated one, made by putting other elements into a structure from the Materials Project or the Crystallography Open Database and relaxing it with the learned potential PET-OMat", "space_group": "R-3", "cell": {"a": 5.385, "c": 13.875}, "sites": [["Na", "3a", 0, 0, 0], ["Na", "6c", 0, 0, 0.2417], ["Cr", "3b", 0, 0, 0.5], ["H", "18f", 0.0409, 0.4493, 0.2378]]}}, "values": {"formation_energy_eV_per_atom": -0.259, "energy_above_hull_meV_per_atom": 0, "cohesive_energy_eV_per_atom": 2.33, "band_gap_eV": 3.1, "gap_is_direct": false, "least_direct_gap_eV": 3.26, "density_g_per_cm3": 1.88, "volume_Å3_per_atom": 11.2, "magnetic_order": "ferromagnetic", "kind_of_order_is_decided_in_this_method": false, "net_moment_μB_per_formula_unit": 3.0, "dimensions_of_bonding": 3, "is_polar": false, "nearest_neighbours_Å": {"Cr–H": 1.72, "Na–H": 2.19}, "neighbours": {"Na1": "6 H at 2.19 Å [NaH₆ octahedron]", "Na2": "9 H (3 at 2.33, 3 at 2.64 and 3 at 2.82 Å)", "Cr": "6 H at 1.72 Å [CrH₆ octahedron]", "H": "1 Cr at 1.72 Å and 4 Na (2 at 2.19 to 2.33 and 2 at 2.64 to 2.82 Å)"}, "shortest_distances_of_other_pairs_Å": {"Na–Cr": 3.22, "Na–Na": 3.31}, "lowest_mixture_of_other_formulas": [{"formula": "Na3CrH7", "space_group": "P4_2/mnm", "share_of_atoms": 0.825, "formation_energy_eV_per_atom": -0.223, "structure_is_by_analogy": true}, {"formula": "NaH", "space_group": "Fm-3m", "share_of_atoms": 0.15, "formation_energy_eV_per_atom": -0.288, "structure_is_from": "the Materials Project"}, {"formula": "Cr", "share_of_atoms": 0.025}], "energy_above_that_mixture_meV_per_atom": -32}, "notes_on_the_results": {"notes": ["DFT reaches this structure both by itself and after a learned potential has taken the relaxation's first steps. No distortion of lower symmetry was looked for, except any that an order of spins or orbitals brings, so the crystal may be unstable against one.", "The lowest orders that were compared lie within 1 meV per magnetic atom of each other, so in this method the crystal would order only below about 10 K, if at all, unless other pairs of spins couple more strongly.", "Through its 6 H, Na1 shares faces with 2 Na, edges with 6 Na, and corners with 6 Cr. Through its 9 H, Na2 shares faces with 1 Na and 1 Cr, edges with 9 Na and 3 Cr, and corners with 6 Na. Through its 6 H, Cr shares faces with 2 Na, edges with 6 Na, and corners with 6 Na.", "Another structure of this formula, one built by analogy with a form of Na₃RhH₆, in space group Pnma, lies 4 meV per atom below the crystal, which counts as a tie, and its volume is about 7% larger.", "The magnetic order is undecided, since the lowest states are too close to rank with confidence.", "The gap depends on the order: in r²SCAN and on the same k-points, another state, with opposed spins and no net moment, has a gap that is 0.20 eV wider.", "The band gap runs from the top of the valence bands at the zone-boundary point k = (0, 0.5, 1) in the majority spin to the bottom of the conduction bands at the zone-boundary point k = (0, 0.5, 1) in the other. The least direct gap within one spin lies at the zone-boundary point k = (0, 0.5, 1). Here k is in the reciprocal axes of the conventional cell.", "Without a U, the gap in r²SCAN of a compound with moments on an open d shell can be several times too narrow."]}, "run_times": {"relaxation_and_ground_state": ["The learned potential PET-OMat, first guess at the structure, which DFT may not use (10 atoms): 10 s on 4 vCPUs (Intel Xeon).", "r²SCAN single point, 8 runs: from 4 s (10 atoms, 4×4×4 k-mesh, spin-polarised, light settings) to 17 s (10 atoms, 7×7×7 k-mesh, spin-polarised) on 4 vCPUs, summing to 55 s.", "r²SCAN single point, 2 runs (spin-polarised): 4 s (10 atoms, 484 k-points) and 4 s (20 atoms, 242 k-points) on 16 vCPUs (AMD EPYC).", "r²SCAN relaxation (10 atoms, 98 k-points, spin-polarised, 4 steps): 8 s on 16 vCPUs (AMD EPYC).", "r²SCAN relaxation (10 atoms, 4×4×4 k-mesh, spin-polarised, 5 steps): 8 s on 4 vCPUs (AMD EPYC).", "r²SCAN single point with band energies, 2 runs (10 atoms, 484 k-points, spin-polarised): 7 s (bands at 22 k-points) and 8 s (bands at 93 k-points) on 16 vCPUs (AMD EPYC).", "Together these used 13 vCPU-minutes."]}}